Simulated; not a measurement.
{"formula": "SrMg4In8", "space_group": "I4/mmm", "property": "orbital make-up of the electronic states", "method": {"name": "r²SCAN, with Löwdin's projections of the states", "program": "our DFT code", "known_error": "In our tests on 61 crystals, our DFT code and VASP agreed within 0.05 eV on a centre and 1 point on a share nine times in ten, but another choice of orbitals often changes a share by 10 to 60% of itself, and typically moves a centre by 0.1 eV, or by 0.3 for an early metal's d and 0.7 for a metal's p."}, "notes": ["Our DFT code projects the states on free atoms' orbitals, made orthogonal by Löwdin's method, and our own script averages over energy, so counts and shares are approximate.", "A shell's centre is the mean energy of the middle 80% of its filled states, over all its element's atoms, and its marks are the means around their 10% and 90% points. Its count includes its share of the bonds, so a formally empty shell has one too.", "Energies are from the Fermi level, and states are counted down to −17 eV. A shell may have gaps between its marks, so its centre is a mean and needn't be a level. Weight in a distant band can pull a mark far out, and the centre too.", "Densities of states are of both spins, and are converged to about 5%, except beside narrow peaks and in dips. Those at the Fermi level are averaged over about 0.1 eV, so beside a steep edge they take in its tail.", "The rest of the states lies in shells that aren't named, such as most elements' outer s, or in no orbital, as between the atoms. Most metals' empty p shells aren't projected on, so their neighbours' counts and shares take in part of that weight.", "The empty d shell of Sr is projected on for the shares, and not for the counts.", "The d shell of Sr is wide enough to take in part of the neighbours' states, so its weight at the Fermi level can be too high.", "These states are calculated without spin–orbit coupling, which would split In 5p."], "values": {"filled_shells": {"In 5s": {"electrons_per_atom": 1.4, "centre_eV": -5.21, "lower_mark_eV": -8.3, "upper_mark_eV": -1.2}, "In 5p": {"electrons_per_atom": 2.4, "centre_eV": -3.03, "lower_mark_eV": -6.9, "upper_mark_eV": -0.6}}, "states_at_the_fermi_level_per_eV_per_atom": 0.38, "mean_states_per_eV_per_atom_in_ranges_from_the_fermi_level": {"−1.5 to 0 eV": 0.37, "−0.3 to 0 eV": 0.37, "0 to 0.3 eV": 0.38, "0 to 1.5 eV": 0.43}, "shares_at_the_fermi_level_percent": {"In 5p": 58, "In 5s": 21, "Sr 4d": 7, "the rest": 13}, "states_at_the_fermi_level_per_eV_per_atom_of_its_element": {"Sr 4d": 0.37, "In 5s": 0.13, "In 5p": 0.35}}, "structure": {"cell": {"a": 10.243, "c": 6.253}, "sites": [["Sr", "2a", 0, 0, 0], ["Mg", "8f", 0.25, 0.25, 0.25], ["In", "8i", 0.3465, 0, 0], ["In", "8j", 0.2796, 0.5, 0]], "relaxed_in": "r²SCAN", "starting_structure": "a calculated one from the Alexandria database"}, "ground_state": {"method": "r²SCAN", "program": "our DFT code", "energy_above_hull_meV_per_atom": 26, "magnetic_order": "none"}, "notes_on_the_results": {"notes": ["Within 1.5 eV of the Fermi level the density of states, per eV and atom and averaged over about 0.1 eV, is highest (0.50) at the upper end of that range. Within 1.5 eV of the Fermi level it is lowest (0.34) at −0.45 eV."]}, "run_times": {"this_property": ["Our DFT code, r²SCAN single point with density of states, 2 runs (13 atoms, 7×7×7 k-mesh, 12×12×12 k-mesh for the density of states): 22 to 29 s each on 16 vCPUs (AMD EPYC).", "Of these, the runs added for the analysis of the shells (methods run: r²SCAN) used 7.7 vCPU-minutes.", "Of these, the runs added for the analysis of the Fermi level (methods run: r²SCAN) used 5.9 vCPU-minutes.", "A calculation may also rest on runs that weren't added for it."]}}